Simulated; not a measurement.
{"formula": "KLaP2S6", "space_group": "P2_1/c", "property": "effective masses", "method": {"name": "r²SCAN without spin–orbit coupling or phonons, as the bare bands' conductivity masses, averaged over each edge's carriers at 300 K", "program": "The DFT code and BoltzTraP2 26.3.1"}, "notes": ["A carrier's mass is the harmonic mean over directions.", "The distance to the next band is the least at one k-point, among the states within 0.1 eV of the edge.", "A density-of-states mass gives the effective density of states at 300 K, and can lie under the conductivity mass where a band isn't parabolic.", "Coordinates of k are in the reciprocal axes of the conventional cell.", "The remaining notes are on the crystal's structure and ground state.", "The gap in r²SCAN is typically 20 to 30% too narrow, by our tests."], "caution": "Some of these results are doubtful; see the notes after them.", "values": {"electron_mass_mₑ": 10, "electron_masses_by_direction_mₑ": {"along b": 8.2, "at 17° from c": 9.2, "at 17° from the normal to the bc plane": 17}, "electron_density_of_states_mass_mₑ": 9.3, "effective_density_of_conduction_states_at_300_K_per_cm3": 7.1e+20, "conduction_bottom_at": "near k = (0.02, 0.14, 0)", "distance_to_the_next_conduction_band_eV": 0.0, "hole_mass_mₑ": 4.0, "hole_masses_by_direction_mₑ": {"at 2° from c": 2.6, "along b": 4.1, "at 2° from the normal to the bc plane": 8.1}, "hole_density_of_states_mass_mₑ": 7.4, "effective_density_of_valence_states_at_300_K_per_cm3": 5e+20, "valence_top_at": "near k = (0.23, 0.35, −0.38)", "distance_to_the_next_valence_band_eV": 0.0}, "structure": {"cell": {"a": 12.103, "b": 7.608, "c": 11.451, "beta": 109.74}, "sites": [["K", "4e", 0.1293, 0.0949, 0.3736], ["La", "4e", 0.3505, 0.607, 0.5965], ["P", "4e", 0.2097, 0.6179, 0.2658], ["P", "4e", 0.3286, 0.1, 0.754], ["S", "4e", 0.1145, 0.5239, 0.3645], ["S", "4e", 0.1297, 0.7011, 0.0904], ["S", "4e", 0.2255, 0.2147, 0.1443], ["S", "4e", 0.323, 0.6932, 0.8604], ["S", "4e", 0.4099, 0.1833, 0.931], ["S", "4e", 0.4452, 0.5171, 0.1846]], "relaxed_in": "r²SCAN", "starting_structure": "a measured one from the Crystallography Open Database"}, "ground_state": {"method": "r²SCAN", "program": "dft", "energy_above_hull_meV_per_atom": 0, "magnetic_order": "none"}, "notes_on_the_results": {"notes": ["HSE06 puts the conduction bottom at Γ, so the electrons' masses may differ from these."], "on_the_method": {"known_error": "We have no test on bands as narrow as its electrons' and holes', whose masses depend strongly on the functional, and whose real carriers often hop as small polarons."}}, "run_times": {"this_property": ["r²SCAN single point with band energies, 7 runs (40 atoms, 12 k-points): from 11 s (bands at 2 k-points) to 2.4 min (bands at 320 k-points) on 16 vCPUs (AMD EPYC), summing to 7.6 min.", "BoltzTraP2, band interpolation and Boltzmann transport (40 atoms, 38 bands, 406 irreducible k-points): 13 s on 4 vCPUs (AMD EPYC).", "Together these used 2.0 vCPU-hours."]}}